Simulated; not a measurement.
{"formula": "Zr2TaZn", "space_group": "P4/mmm", "property": "optical response and colour of a metal", "method": {"name": "r²SCAN", "program": "dft", "known_error": "In our tests on 21 metals, its reflectance near 633 nm missed the measured one by 4 percentage points in the median, but by 19 to 28 in copper, TiN and AuAl₂, and in an earlier test by 38 in VN."}, "notes": ["The spectrum is that of independent particles, without local fields or spin–orbit coupling. The free electrons' damping isn't calculated, but taken as 0.1 eV. The transitions between bands are smeared by 0.1 eV, and their lifetimes, which would smooth peaks and dips, are left out.", "A reflectance is a flat surface's at normal incidence, and the colour is that of its mirror reflection in daylight. They and ε are means over polarisations. The film is free-standing and has that mean ε, and the sunlight is AM1.5G. The sphere is far smaller than the wavelength, and a value for a range is a mean over photon energy. The dip is the lowest clear local minimum from 390 to 750 nm, and its place is only rough.", "The lowest plasmon is taken as the first energy at which ε₁ rises through zero with an ε₂ under 2, or under 5 if that zero is sharp. The strongest peak of energy loss can lie far higher. Over 8 eV ε₁ often grazes zero, so the plasmon can be many eV wide, and another zero could have counted. Its energy hasn't been tested against measurement."], "values": {"unscreened_plasma_energy_of_free_electrons_eV": 4.95, "least_unscreened_plasma_energy_over_polarisations_eV": 3.74, "polarisation_of_plasmon_and_onset": "across c", "lowest_plasmon_eV": 17.43, "interband_onset_eV": null, "reflectance_percent": {"450 nm": 53, "550 nm": 49, "633 nm": 47, "650 nm": 48}, "permittivity_at_633_nm": {"ε1": 2.4, "ε2": 16}, "dip_in_reflectance": {"wavelength_nm": 620, "reflectance_percent": 47}, "interband_ε2": {"0.5 eV": 72, "0.75 eV": 47, "1 eV": 28, "1.25 eV": 20, "1.5 eV": 16, "2 eV": 16, "3 eV": 15, "5 eV": 10}, "colour_CIELAB": {"L*": 75, "a*": 0, "b*": -4, "C*": 4}, "sunlight_absorbed_by_an_opaque_piece_percent": 40, "daylight_through_a_10_nm_film_percent": 25, "width_of_hyperbolic_range_eV": 0.0, "absorption_of_a_small_sphere_in_water_um2_per_um3": {"400 to 700 nm": 14, "700 to 1350 nm": 6.5}, "mean_interband_ε2_from_800_to_2500_nm": 33}, "structure": {"cell": {"a": 3.424, "c": 6.643}, "sites": [["Zr", "2g", 0, 0, 0.2527], ["Ta", "1c", 0.5, 0.5, 0], ["Zn", "1d", 0.5, 0.5, 0.5]], "relaxed_in": "r²SCAN", "starting_structure": "a guess, made by putting other elements into a known structure and scaling its cell"}, "ground_state": {"method": "r²SCAN", "program": "dft", "energy_above_hull_meV_per_atom": 103, "magnetic_order": "none"}, "notes_on_the_results": {"notes": ["The free electrons' plasma energy is 4.95 eV (5.5 across c and 3.7 along c). The plasmon is given for light polarised across c, where the crystal conducts best. That polarisation's ε₁ first rises through zero at 1.86 eV, but with an ε₂ of 13 that is too damped to count as a plasmon. The lowest zero that is sharp, or has little loss, is the plasmon at 17.43 eV.", "Up to 8 eV, the mean ε₂ of the transitions between bands has local peaks of 19 at 2.6 eV and 13 at 5.3 eV. For light polarised across c, the ε₂ of the transitions between bands is already over 1 at 0.3 eV, the lowest energy that is looked at, so no onset is given. A clear window, in which it stays under 1 just above the plasmon, is looked for only where the plasmon lies under 5 eV.", "At 633 nm, depending on the polarisation, it reflects 44% across c and 53% along c, a contrast of 9 points.", "The absorption of a small sphere of it in water has no strong, clear peak between 0.5 and 5 eV, but rises to 46 μm² per μm³ by 5 eV. The sphere's plasmon needs ε₁ near −3.5 and a small ε₂.", "From 2.56 eV to 3.24 eV, ε₁ is negative for one polarisation and positive for another, and that is the widest of several such stretches. But to count as hyperbolic it has to be larger in size than ε₂ in both, and no such range is 0.05 eV wide. Within that stretch it comes nearest at 2.76 eV, where ε is −2.8 + 16i across c and 3.7 + 21i along c."]}, "run_times": {"this_property": ["r²SCAN single point with independent-particle optics (4 atoms, 810 k-points, 405-point k-mesh for the optics, 65 bands, k·p interpolation between the k-points): 29 s on 4 vCPUs (AMD EPYC)."]}}